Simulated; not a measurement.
{"formula": "C15H15FN2O2", "space_group": "P-1", "property": "relaxed structure and formation energy", "method": {"name": "r²SCAN+rVV10", "program": "dft", "known_error": "On molecular and organic crystals with hydrogen in our tests, none with a Hubbard U, it put 14 formation energies 0.1 eV per atom below their measured enthalpies, and made volumes 5% too small, on average. Its competing phases and elements may have used any of our builds. Put on one zero, their energies agreed within 0.13 meV per atom in nine of ten, but about one magnetic run in fifty ended in another state."}, "notes": ["The hull is built from a list of measured and predicted phases of these elements, in the same method. Most of those were relaxed by a learned potential and then loosely by DFT, which in a few left the potential's cell as it was.", "The formation energy leaves out zero-point energy, which matters with so much hydrogen, and in our tests those of compounds rich in N–H bonds lay 0.06 to 0.19 eV per atom below their measured enthalpies.", "The cohesive energy is relative to free atoms, and not to free molecules.", "An organic compound can lie far above the hull and still keep, since its bonds change only over high barriers.", "The groups are judged by their atoms' distances, and leave out bonds to metals.", "A label such as C1 counts that element's sites, in the structure's order.", "The formation energy is relative to graphite, H₂ molecules, O₂ molecules, N₂ molecules and F₂ molecules.", "Our list of phases has no other structure of this formula, so none was compared.", "In a crystal of molecules, the gap in r²SCAN+rVV10 was typically 35 to 45% narrower than by G₀W₀ in our tests."], "structure": {"cell": {"a": 6.904, "b": 8.38, "c": 11.544, "alpha": 91.02, "beta": 109.09, "gamma": 92.37}, "sites": [["C", "2i", 0.0183, 0.1807, 0.3381], ["C", "2i", 0.0485, 0.0464, 0.259], ["C", "2i", 0.0879, 0.0897, 0.7171], ["C", "2i", 0.1467, 0.2308, 0.8058], ["C", "2i", 0.1416, 0.3267, 0.3701], ["C", "2i", 0.1568, 0.845, 0.6323], ["C", "2i", 0.1539, 0.2234, 0.9278], ["C", "2i", 0.1913, 0.378, 0.7628], ["C", "2i", 0.202, 0.3588, 0.0053], ["C", "2i", 0.2424, 0.514, 0.839], ["C", "2i", 0.2455, 0.5017, 0.9588], ["C", "2i", 0.27, 0.9986, 0.698], ["C", "2i", 0.3708, 0.0868, 0.6244], ["C", "2i", 0.3765, 0.501, 0.3207], ["C", "2i", 0.4342, 0.9588, 0.82], ["H", "2i", 0.0039, 0.1342, 0.6268], ["H", "2i", 0.0016, 0.0773, 0.162], ["H", "2i", 0.1188, 0.1114, 0.9639], ["H", "2i", 0.1826, 0.3871, 0.6675], ["H", "2i", 0.1647, 0.6463, 0.5292], ["H", "2i", 0.2075, 0.0121, 0.285], ["H", "2i", 0.2023, 0.3533, 0.0989], ["H", "2i", 0.277, 0.6281, 0.806], ["H", "2i", 0.2667, 0.5941, 0.3096], ["H", "2i", 0.3629, 0.7884, 0.5453], ["H", "2i", 0.3602, 0.9018, 0.8799], ["H", "2i", 0.4465, 0.507, 0.2492], ["H", "2i", 0.4946, 0.5154, 0.4102], ["H", "2i", 0.5179, 0.068, 0.8661], ["H", "2i", 0.4582, 0.123, 0.1968], ["O", "2i", 0.1298, 0.428, 0.4452], ["O", "2i", 0.2723, 0.3459, 0.3054], ["N", "2i", 0.2397, 0.7506, 0.5687], ["N", "2i", 0.4568, 0.1536, 0.5678], ["F", "2i", 0.2916, 0.635, 0.0324]], "relaxed_in": "r²SCAN+rVV10", "before_relaxation": {"source": "a measured one from the Crystallography Open Database", "space_group": "P-1", "cell": {"a": 7.055, "b": 8.528, "c": 11.612, "alpha": 91.37, "beta": 107.14, "gamma": 93.91}, "sites": [["C", "2i", 0.0221, 0.181, 0.3385], ["C", "2i", 0.0548, 0.0473, 0.2617], ["C", "2i", 0.0843, 0.0876, 0.7156], ["C", "2i", 0.1415, 0.2271, 0.8043], ["C", "2i", 0.1447, 0.3271, 0.3704], ["C", "2i", 0.1511, 0.8455, 0.6324], ["C", "2i", 0.16, 0.217, 0.9269], ["C", "2i", 0.1739, 0.3752, 0.7625], ["C", "2i", 0.2085, 0.349, 0.005], ["C", "2i", 0.2238, 0.5078, 0.839], ["C", "2i", 0.2399, 0.4926, 0.9588], ["C", "2i", 0.2615, 0.9993, 0.6963], ["C", "2i", 0.3635, 0.0871, 0.6212], ["C", "2i", 0.3847, 0.4986, 0.322], ["C", "2i", 0.4181, 0.9633, 0.8152], ["H", "2i", 0.0151, 0.1283, 0.6374], ["H", "2i", 0.0178, 0.0719, 0.1772], ["H", "2i", 0.1393, 0.1193, 0.957], ["H", "2i", 0.1616, 0.385, 0.681], ["H", "2i", 0.1771, 0.6617, 0.5407], ["H", "2i", 0.1924, 0.0216, 0.287], ["H", "2i", 0.2197, 0.3408, 0.0864], ["H", "2i", 0.2462, 0.6058, 0.8098], ["H", "2i", 0.2926, 0.5788, 0.3107], ["H", "2i", 0.3454, 0.7838, 0.5573], ["H", "2i", 0.3525, 0.9143, 0.8682], ["H", "2i", 0.4565, 0.5076, 0.2637], ["H", "2i", 0.4766, 0.5112, 0.4018], ["H", "2i", 0.4905, 0.0595, 0.8532], ["H", "2i", 0.4913, 0.1064, 0.2019], ["O", "2i", 0.13, 0.4276, 0.4434], ["O", "2i", 0.2768, 0.3453, 0.3068], ["N", "2i", 0.2345, 0.7525, 0.5692], ["N", "2i", 0.4473, 0.1532, 0.5639], ["F", "2i", 0.2875, 0.6238, 0.034]]}}, "values": {"formation_energy_eV_per_atom": -0.199, "energy_above_hull_meV_per_atom": 229, "cohesive_energy_eV_per_atom": 4.97, "band_gap_eV": 3.46, "gap_is_direct": false, "least_direct_gap_eV": 3.47, "density_g_per_cm3": 1.45, "volume_Å3_per_atom": 9.0, "magnetic_order": "none", "covalent_groups_of_non_metals_per_formula_unit": {"C15H15FN2O2": 1}, "dimensions_of_bonding": 0, "is_polar": false, "nearest_neighbours_Å": {"H–N": 1.01, "C–H": 1.08, "C–N": 1.15, "C–O": 1.23, "C–F": 1.35, "C–C": 1.37}, "neighbours": {"C1 and C4": "3 C at 1.37 to 1.50 Å", "C2": "2 H at 1.09 and 1.10 Å (107° apart) and 2 C at 1.50 and 1.53 Å (C–C–C 102°)", "C3": "1 H at 1.09 Å and 3 C (1 at 1.50, 1 at 1.53 and 1 at 1.57 Å)", "C5": "2 O at 1.23 and 1.35 Å and 1 C at 1.43 Å", "C6": "1 N at 1.34 Å and 2 C at 1.37 and 1.53 Å", "C7, C8, C9 and C10": "1 H at 1.08 to 1.09 Å and 2 C at 1.38 to 1.40 Å (C–C–C 118 to 121°)", "C11": "1 F at 1.35 Å and 2 C at 1.38 Å", "C12": "4 C at 1.46 to 1.57 Å", "C13": "1 N at 1.15 Å and 1 C at 1.46 Å (N–C–C 178°)", "C14": "3 H at 1.09 Å and 1 O at 1.44 Å", "C15": "3 H at 1.09 Å and 1 C at 1.54 Å", "H1, H2, H3, H4, H6, H7, H8, H9, H11, H12, H13, H14 and H15": "1 C at 1.08 to 1.10 Å", "H5": "1 N at 1.02 Å, facing 1 O at 2.02 Å (N–H···O 157°)", "H10": "1 N at 1.01 Å, facing 1 N at 2.13 Å (N–H···N 159°)", "O1": "1 C at 1.23 Å", "O2": "2 C at 1.35 and 1.44 Å (115° apart)", "N1": "2 H at 1.01 and 1.02 Å (118° apart) and 1 C at 1.34 Å", "N2": "1 C at 1.15 Å", "F": "1 C at 1.35 Å"}, "lowest_mixture_of_other_formulas": [{"formula": "C", "share_of_atoms": 0.4}, {"formula": "NH3·H2O", "space_group": "Pbca", "share_of_atoms": 0.2, "formation_energy_eV_per_atom": -0.675}, {"formula": "NH4F", "space_group": "P-43m", "share_of_atoms": 0.171, "formation_energy_eV_per_atom": -0.962, "structure_is_from": "our own calculations"}, {"formula": "CH4", "space_group": "I-43m", "share_of_atoms": 0.143, "formation_energy_eV_per_atom": -0.258, "structure_is_from": "the Materials Project"}, {"formula": "H2O", "space_group": "R-3", "share_of_atoms": 0.086, "formation_energy_eV_per_atom": -1.067, "structure_is_from": "the Materials Project"}], "energy_above_that_mixture_meV_per_atom": 229}, "measured": ["Measured at 100 K: a = 7.055 Å, b = 8.528 Å, c = 11.612 Å, α = 91.37°, β = 107.14° and γ = 93.91° (Ghorai et al., Organic letters, 2014; COD 1514271). The relaxed volume is 5.3% smaller. In the measured cell, the relaxed fractional coordinates put every atom but H within 0.14 Å of its measured place, and every H within 0.30 Å. A measured place of H is often rough, above all where it was found with X-rays, which hardly see H and put it too near the atom that it is bonded to."], "notes_on_the_results": {"notes": ["DFT reaches this structure both by itself and after a learned potential has taken the relaxation's first steps. No distortion of lower symmetry was looked for, except any that an order of spins or orbitals brings, so the crystal may be unstable against one.", "Its volume ends 5% smaller than in the measured structure from which it began. The calculation leaves out thermal and zero-point expansion.", "The strongest bonds, judged by their lengths, form separate C₁₅H₁₅O₂N₂F groups, and the shortest contact between those is H–O at 2.02 Å. Between atoms other than H it is O–O at 2.81 Å.", "The NH₄F in the mixture lies 11 meV per atom below a measured form, which is in space group P6_3mc (COD 2107259).", "No moments survive from a start with parallel spins.", "The band gap is indirect, from the zone-boundary point k = (0, 0.5, −0.5) to the zone-boundary point k = (0.5, 0, −0.5). The least direct gap lies at a point near k = (0.1, 0.33, −0.27). Here k is in the reciprocal axes of the conventional cell."]}, "run_times": {"relaxation_and_ground_state": ["The learned potential PET-MAD, first guess at the structure, which DFT may not use (70 atoms): 43 s on 4 vCPUs (AMD EPYC).", "r²SCAN+rVV10 single point, 2 runs (70 atoms, 18 k-points, spin-polarised): 19 to 32 s each on 16 vCPUs (Intel Xeon).", "r²SCAN+rVV10 relaxation, 5 runs (70 atoms): from 26 s (18 k-points, 2 steps) to 75 s (18 k-points, 18 steps) on 16 vCPUs, summing to 4.0 min.", "r²SCAN+rVV10 single point with band energies, 2 runs (70 atoms, 18 k-points): 32 s (bands at 89 k-points) and 40 s (bands at 95 k-points) on 16 vCPUs.", "Together these used 99 vCPU-minutes."]}}